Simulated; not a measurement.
{"formula": "La6CBi2", "space_group": "Fm-3m", "property": "magnetic moments under pressure", "method": {"name": "r²SCAN+rVV10, from cells of slightly less and more volume with the shape and atoms relaxed, at 0 K", "program": "dft", "known_error": "In our tests of r²SCAN on three strongly magnetic metals, the net moment's fall with pressure was within 12% of the measured one in two of them, but three times too small in YFe₂, and in 29 crystals whose d ln m/d ln V was 1 or more, another meta-GGA found no magnetic order in half, and typically differed by a factor of two in the rest."}, "notes": ["The values leave out spin–orbit coupling."], "caution": "Some of these results are doubtful; see the notes after them.", "values": {"log_moment_slope_with_log_volume": null, "hydrostatic_bulk_modulus_GPa": null}, "structure": {"cell": {"a": 10.227}, "sites": [["La", "24e", 0.247, 0, 0], ["C", "4a", 0, 0, 0], ["Bi", "8c", 0.25, 0.25, 0.25]], "relaxed_in": "r²SCAN+rVV10", "starting_structure": "a calculated one from the Alexandria database"}, "ground_state": {"method": "r²SCAN+rVV10", "program": "dft", "energy_above_hull_meV_per_atom": 74, "magnetic_order": "ferromagnetic", "kind_of_order_is_decided_in_this_method": false}, "notes_on_the_results": {"notes": ["The moments end in another state, even with no strain, so the numbers that follow may be far off, and don't count as results. With 2% less and more volume (steps of 0.02 in ln V), and the shape and atoms relaxed, in the same magnetic order, the pressure changes by +0.83 and −0.85 GPa, which is a bulk modulus of 41.9 GPa. The integral of the spin density's size, which is 0.34 μB per atom, changes by −18.05% when squeezed and by +8.97% when stretched, but some spins turn over, so no slope is given.", "In this method a strain lowers the structure's energy, so it is mechanically unstable, and these results are for it with its symmetry kept.", "The remaining notes are on the crystal's structure and ground state.", "The magnetic order is undecided, since a rougher run with opposed spins, which are slight within the atomic spheres, ended near or below parallel spins and wasn't followed up. DFT often gives a metal weak moments that the real one lacks, so this one's may not be real."]}, "run_times": {"this_property": ["r²SCAN+rVV10 relaxation in a fixed cell, 3 runs (9 atoms, 7×7×7 k-mesh, spin-polarised, 3 steps): 27 to 47 s each on 16 vCPUs, summing to 1.7 min."]}}